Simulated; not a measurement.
{"formula": "Pd9AuTe2", "space_group": "P4/mmm", "property": "electric field gradients and quadrupole couplings", "method": {"name": "r²SCAN", "program": "our DFT code", "known_error": "These runs use's own PAW data, which differ from the ground state's."}, "notes": ["The gradients are for atoms at rest. Vzz is the tensor's principal value of largest size. A coupling is the size of eQVzz/h, for the isotope's tabulated quadrupole moment Q (Stone, IAEA, INDC(NDS)-0833, 2021). A site's number counts its element's sites in the structure's order.", "Spin–orbit coupling is left out, which can move the gradients at and beside Au and Te. In our tests it moved some heavy elements' by next to nothing, and Bi's in Bi₂Se₃ by over half."], "caution": "Some of these results are doubtful; see the notes after them.", "structure": {"cell": {"a": 4.042, "c": 11.963}, "sites": [["Pd", "1a", 0, 0, 0], ["Pd", "2e", 0, 0.5, 0.5], ["Pd", "2g", 0, 0, 0.3386], ["Pd", "4i", 0, 0.5, 0.1647], ["Au", "1c", 0.5, 0.5, 0], ["Te", "2h", 0.5, 0.5, 0.3189]], "relaxed_in": "r²SCAN", "starting_structure": "a calculated one from the Alexandria database"}, "values": {"sites": {"Pd1": {"Vzz_1e21_V_per_m2": 0.82, "asymmetry": 0.0, "isotope": "105Pd", "quadrupole_coupling_size_MHz": 13.1, "highest_NQR_line_MHz": 3.94}, "Pd2": {"Vzz_1e21_V_per_m2": -8.09, "asymmetry": 0.17, "isotope": "105Pd", "quadrupole_coupling_size_MHz": 129, "highest_NQR_line_MHz": 38.5}, "Pd3": {"Vzz_1e21_V_per_m2": -8.74, "asymmetry": 0.0, "isotope": "105Pd", "quadrupole_coupling_size_MHz": 140, "highest_NQR_line_MHz": 41.9}, "Pd4": {"Vzz_1e21_V_per_m2": -5.66, "asymmetry": 0.39, "isotope": "105Pd", "quadrupole_coupling_size_MHz": 90.4, "highest_NQR_line_MHz": 26.4}, "Au": {"Vzz_1e21_V_per_m2": 5.8, "asymmetry": 0.0, "Vzz_axis": "along c", "isotope": "197Au", "quadrupole_coupling_size_MHz": 76.7, "highest_NQR_line_MHz": 38.4}, "Te": {"Vzz_1e21_V_per_m2": 1.1, "asymmetry": 0.0}}}, "ground_state": {"method": "r²SCAN", "program": "our DFT code", "energy_above_hull_meV_per_atom": 45, "magnetic_order": "none"}, "notes_on_the_results": {"notes": ["At Au, a coarser mesh of k-points changes the gradient by 6%.", "By Löwdin's projections in our DFT code, Au's d orbitals hold 9.71 electrons, and dxy + dx²−y² − (dxz + dyz)/2 − dz² is +0.01, with z along the axis of Vzz. These counts move charge from anions to cations, so they compare only between sites with like neighbours, and to about 0.03 electron. A positive imbalance makes Vzz more positive, but uneven p orbitals, which aren't counted, often outweigh it.", "The gradient at Pd1, Pd2, Pd3 and Pd4 is what is left of large parts that cancel. In our repeats of gradients over 0.3 × 10²¹ V/m² that passed our other checks, our DFT code's and VASP's sizes differed by over a quarter at 3 of 36 sites of Pd.", "The gradient at Au is less sure than the known error says. Those of linear gold(I) were 11 to 38% too small, and those of square-planar gold(III) up to 1.9 mm/s off, most of all where the measured one is near zero.", "At Pd1, Pd2, Pd3, Pd4 and Te, a coarser mesh of k-points may change the gradient by up to a quarter, or by 0.04 × 10²¹ V/m² where it is small."]}, "run_times": {"this_property": ["Our DFT code, r²SCAN single point with electric field gradients (12 atoms, 968 k-points): 68 s on 4 vCPUs (Intel Xeon).", "Our DFT code, r²SCAN single point with electric field gradients on a coarser k-mesh as a check (12 atoms, 432 k-points): 51 s on 4 vCPUs (Intel Xeon).", "Our DFT code, r²SCAN single point (12 atoms, 432 k-points): 55 s on 4 vCPUs (Intel Xeon).", "Together these used 12 vCPU-minutes."]}}